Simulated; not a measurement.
{"reaction": "[Ti(C₅H₇O₂)(OH)₃(H₂O)] + C₅H₈O₂ ⇌ [TiO(C₅H₇O₂)₂(H₂O)] + 2 H₂O", "what": "Exchange of hydroxide, oxide or water for C₅H₈O₂, to give Ti(IV) with 2 × acetylacetonate, at a net charge of 0", "ligand": {"name": "acetylacetonate", "as_a_neutral_molecule": "C₅H₈O₂", "SMILES_without_its_movable_protons,_and_with_its_donors_numbered": "CC(=[O:1])[CH-:3]C(C)=[O:2]"}, "about": "An equilibrium in water at 25 °C and infinite dilution, of the sort that decides what wet etches, cleans and polishes dissolve and keep in solution. A complex here has one central atom, and is given in its lowest form found, with whatever number of bound waters that has. Ions and ligands are crossed to fill series, so many of these species would really precipitate, polymerise or react further, or form too slowly to be seen, and none of that is considered.", "series": ["Exchange of hydroxide, oxide or water for C₅H₈O₂, to give M(IV) with 2 × acetylacetonate, at a net charge of 0", "Exchange of hydroxide, oxide or water for L, with a charge of 0, to give Ti(IV) with 2 × L, at a net charge of 0", "Exchange of hydroxide, oxide or water for C₅H₈O₂, to give Ti(IV) with n × acetylacetonate, at a net charge of 0", "Exchange of hydroxide, oxide or water for C₅H₈O₂, to give Ti(IV) with 2 × acetylacetonate, at a net charge of q"], "method": {"solvent": "There are two models of the water, both inside a continuum. The fuller one gives each solute 12 explicit outer waters, beyond any that are bound to its centre. The other has no outer waters. The continuum has no hydrogen bonds, and hydrates small or highly charged ions too weakly, so without outer waters a reaction that neutralises charge is often too favourable by many powers of ten.", "structures": "The learned potential OrbMol-v2, with a cheap continuum and corrections from DFT, searched the number of bound waters, the donors, the protons' places, the shape and the conformation. The lowest forms were then relaxed in B3LYP-D4 by PySCF, in C-PCM water with SMD's radii, with def2-SVP on H to F, def2-TZVP on heavier atoms (less the main groups' f functions), and diffuse functions on N, chalcogens and halogens. They were ranked by their free energy in ωB97M-V, the main method, less 8 kJ/mol for each bound water, which is our estimate of its gain from outer waters. The lowest was given outer waters, as were any close second and any likely form with one or two more bound waters, which may last only among outer ones. The lowest of those was then taken, by that method and the potential's vibrations, or by DFT's own where those were in doubt. It's used in every method. The model with no outer waters uses the form from which that cluster was begun, which needn't be its own lowest. Except under its clusters, a species is described below as it is with no outer waters.", "outer_waters": "The learned potential searched about 250 arrangements of the outer waters on that form, and B3LYP-D4 relaxed the whole of the likeliest cluster in which the solute keeps its protons and ligands. Its vibrations are from one-sided differences of DFT's forces, less the potential's estimate of their anharmonic error. A solute X has the chemical potential of X(H₂O)₁₂, less that of (H₂O)₁₂ at a twelfth of the liquid's concentration. One minimum so stands for the liquid's many arrangements. Bound waters may come off as it relaxes, which leaves more than 12 outer ones, and those further ones are subtracted at water's own chemical potential. The solute's conformation isn't searched again among the waters, so it may keep an inner hydrogen bond that they would really open. A free ligand, or an ion with only water's ligands, usually has the mean of two or three independent searches. Any CCSD(T) value with outer waters is ωB97M-V's, plus what CCSD(T) changes in the reaction without them, in which each proton is for this counted as H₃O⁺ less H₂O. There is none if a species has another form among the waters.", "free_energies": "All methods share the terms for nuclear motion: a rigid rotor with B3LYP-D4's unscaled harmonic vibrations, from differences of its forces, with Grimme's free-rotor entropy for modes under about 100 cm⁻¹. Small imaginary wavenumbers, which waters' nearly free turns often give, count as real. The terms include the spin's multiplicity and the symmetry number, which for a complex and its clusters is that of its donors on the nearest ideal polyhedron, halved if it's chiral and its ligand isn't. A linear complex has the whole molecule's, if that is larger. Other forms, conformers and orbital degeneracy aren't counted. Solutes are at 1 mol/L, and water is the pure liquid.", "stand_ins": "So it searched again, with a closed-shell element standing in for the centre, for the outer waters of [Ti(C₅H₇O₂)(OH)₃(H₂O)], and for the outer waters of [TiO(C₅H₇O₂)₂(H₂O)]. DFT relaxed both results with the real element, and the second was taken if it was clearly lower or a new form.", "open_forms": "Where one of the free ligand's lowest forms was closed by a hydrogen bond from an acidic OH, its open conformers were searched too, and the lowest was also given outer waters, unless it lay far higher.", "energies": "Final energies are single points by PySCF, in the def2-TZVPD basis with density fitting, in SMD's continuum of water at 25 °C, with SMD18's radii for Br and I and at least 2 Å for each metal. Elements past Kr have def2's scalar-relativistic core potentials, and there is no other relativity, no spin–orbit coupling and no counterpoise correction. The second continuum is C-PCM, with 1.2 times the van der Waals radii (1.32 Å for H, and at least 2.4 Å for metals) and no surface tensions. The values in a vacuum are on the same structures. There most ions with two or more negative charges don't bind their last electrons, which only the basis holds in.", "water": "With outer waters, a water molecule's chemical potential is the step from (H₂O)₁₂ to (H₂O)₁₃, by the means of about 16 searches of each. Without them, it's that of one molecule in the continuum, at 55.34 mol/L.", "properties": "Charges, spins and Wiberg's bond orders are of ωB97M-V's orbitals in SMD, in intrinsic atomic orbitals that are built on the free atoms' Hartree–Fock orbitals. The frontier levels are that calculation's too, where the lowest empty one is often a diffuse state, and the dipole is about the centre of mass.", "tests": "Of 464 species that were searched again with twice the starts, 13 came out over 14 kJ/mol lower with outer waters, which is 2.5 powers of ten in a constant, and 13 as much higher. The largest fall was 25 kJ/mol. Of 925 searches of outer waters on ions that had several, 1 ended over 25 kJ/mol above their middle one, or the lower of two. Such a stray is left out, but wouldn't be noticed in a complex with a ligand, which nearly always has only one. In 189 reactions with no outer waters, ωB97M-V/def2-QZVPPD was 2.9 kJ/mol from the main method on average (4.2% of their free energies' mean size). In 189 reactions with no outer waters, ωB97M-V by Psi4 was 0.9 kJ/mol from the main method on average (1.3% of their free energies' mean size).", "runs": "The runs below include those on rival forms, whose warnings needn't apply to the forms that are used."}, "results": [{"model": "with 12 outer waters", "equation": "[Ti(C₅H₇O₂)(OH)₃(H₂O)] + C₅H₈O₂ ⇌ [TiO(C₅H₇O₂)₂(H₂O)] + 2 H₂O", "known_error": "We found too few measured constants of this sort to check it. As a rough guide, this is the check of our binding constants. Against 553 binding constants that were measured, or follow from measured constants, ωB97M-V's values with 12 outer waters were 2.5 powers of ten off on average (50% of their mean size), with a mean error of +1.8.", "scatter": "Independent searches of one solute's outer waters scatter by about 6 kJ/mol, which here is a standard deviation of about 1.5 in the value.", "log₁₀ K of exchange": {"ωB97M-V": 4.0, "PBE0-D3(BJ)": 5.7, "r²SCAN-D4": 5.0}, "agreement": "The 3 methods agree in sign, and span 1.7, or 43% of ωB97M-V's value. They share the structures and the model of the water, whose errors aren't in that spread."}, {"model": "with no outer waters", "equation": "[Ti(C₅H₇O₂)(OH)₃(H₂O)] + C₅H₈O₂ ⇌ [TiO(C₅H₇O₂)₂(H₂O)] + 2 H₂O", "known_error": "We found too few measured constants of this sort to check it. As a rough guide, this is the check of our binding constants. Against 553 binding constants that were measured, or follow from measured constants, ωB97M-V's values with no outer waters were 9.3 powers of ten off on average (185% of their mean size), with a mean error of +9.3.", "log₁₀ K of exchange": {"ωB97M-V": 3.0, "PBE0-D3(BJ)": 4.7, "r²SCAN-D4": 4.5, "LC-ωPBE-D3(BJ)": 3.2}, "agreement": "The 4 methods agree in sign, and span 1.7, or 57% of ωB97M-V's value. They share the structures and the model of the water, whose errors aren't in that spread.", "in_another_continuum": {"ωB97M-V in C-PCM": 2.6}}], "free_energy's_parts_kJ_per_mol": {"ωB97M-V energy in a vacuum": -22.0, "ωB97M-V SMD solvation": -4.4, "B3LYP-D4 nuclear motion, with spin and symmetry": 9.4, "total with no outer waters": -17.0, "ωB97M-V change to the model with outer waters": -6.1, "total with 12 outer waters": -23.1}, "species": [{"species": "[Ti(C₅H₇O₂)(OH)₃(H₂O)]", "spin": "singlet", "coordination_number": 6, "shape": "distorted octahedral", "opposite_each_other": ["H₂O and OH", "OH and carbonyl O of C₅H₇O₂", "OH and carbonyl O of C₅H₇O₂"], "bonds_to_the_centre": [{"donor": "carbonyl O of C₅H₇O₂", "B3LYP-D4_lengths_Å": [2.041, 2.049], "ωB97M-V_bond_orders": [0.44, 0.43]}, {"donor": "OH", "B3LYP-D4_lengths_Å": [1.838, 1.847, 1.861], "ωB97M-V_bond_orders": [0.97, 0.94, 0.89]}, {"donor": "H₂O", "B3LYP-D4_lengths_Å": [2.335], "ωB97M-V_bond_orders": [0.2]}], "ωB97M-V_charges_e": {"Ti": 1.47, "C₅H₇O₂": -0.41, "OH, on average": -0.39, "H₂O": 0.12}, "most_positive_proton": {"on": "O", "ωB97M-V_charge_e": 0.427, "B3LYP-D4_bond_length_Å": 0.971}, "ωB97M-V_levels_eV": {"highest filled": -9.065, "lowest empty": 0.179}, "ωB97M-V_dipole_D": 12.32, "ωB97M-V_SMD_solvation_energy_kJ_per_mol": -111.0, "B3LYP-D4_zero_point_energy_kJ_per_mol": 455.0, "symmetry_number": 1, "searched": {"relaxations by the learned potential": 660, "constitutions ranked by DFT": 80, "forms that DFT began to relax": 11}, "other_forms": [{"form": "[Ti(C₅H₇O₂)(OH)₃]", "spin": "singlet", "shape": "trigonal bipyramidal", "donors": {"carbonyl O of C₅H₇O₂": 2, "OH": 3}, "free_energy_above_it_with_no_outer_waters_kJ_per_mol": {"ωB97M-V": 5.8, "PBE0-D3(BJ)": -0.1, "r²SCAN-D4": 5.4, "LC-ωPBE-D3(BJ)": 1.4}}, {"form": "[TiO(C₅H₇O₂)(OH)(H₂O)]", "spin": "singlet", "shape": "square pyramidal", "donors": {"carbonyl O of C₅H₇O₂": 2, "OH": 1, "O": 1, "H₂O": 1}, "free_energy_above_it_with_no_outer_waters_kJ_per_mol": {"ωB97M-V": 10.2, "PBE0-D3(BJ)": 8.0, "r²SCAN-D4": 17.2, "LC-ωPBE-D3(BJ)": 2.3}}], "its_clusters_with_outer_waters": [{"hydrogen_bonds_given_to_the_outer_waters": 5, "hydrogen_bonds_taken_from_them": 5, "ωB97M-V_charge_on_them_e": 0.03, "B3LYP-D4_bonds_to_the_centre_Å": {"carbonyl O of C₅H₇O₂": [2.036, 2.12], "OH": [1.791, 1.843, 1.912], "H₂O": [2.232]}, "ωB97M-V_chemical_potential_less_that_with_no_outer_waters_kJ_per_mol": 2.5}]}, {"species": "C₅H₈O₂", "spin": "singlet", "the_ligands'_movable_protons_are_on": {"C": 1}, "ωB97M-V_most_negative_donor's_charge_e": -0.54, "ωB97M-V_levels_eV": {"highest filled": -9.901, "lowest empty": 1.082}, "ωB97M-V_dipole_D": 7.4, "ωB97M-V_SMD_solvation_energy_kJ_per_mol": -44.2, "B3LYP-D4_zero_point_energy_kJ_per_mol": 316.0, "symmetry_number": 1, "searched": {"relaxations by the learned potential": 352, "constitutions ranked by DFT": 4, "forms that DFT began to relax": 10}, "other_forms": [{"form": "C₅H₈O₂", "spin": "singlet", "the_ligands'_movable_protons_are_on": {"carbonyl O": 1}, "conformation": "closed by a hydrogen bond from an acidic OH to another of its oxygens", "free_energy_above_it_with_no_outer_waters_kJ_per_mol": {"ωB97M-V": 3.9, "PBE0-D3(BJ)": -8.3, "r²SCAN-D4": -13.5, "LC-ωPBE-D3(BJ)": 9.0}}], "forms_compared_with_outer_waters": {"about": "Each is from its own search, and as DFT left it. Their free energies are by ωB97M-V and the learned potential's vibrations, and are unsure by about 10 kJ/mol. ", "forms": [{"form": "C₅H₈O₂", "spin": "singlet", "the_ligands'_movable_protons_are_on": {"C": 1}, "free_energy_kJ_per_mol": 0}, {"form": "C₅H₈O₂", "spin": "singlet", "the_ligands'_movable_protons_are_on": {"carbonyl O": 1}, "conformation": "closed by a hydrogen bond from an acidic OH to another of its oxygens", "free_energy_kJ_per_mol": 12}]}, "its_clusters_with_outer_waters": [{"hydrogen_bonds_given_to_the_outer_waters": 0, "hydrogen_bonds_taken_from_them": 3, "ωB97M-V_charge_on_them_e": -0.15, "ωB97M-V_chemical_potential_less_that_with_no_outer_waters_kJ_per_mol": 18.3}, {"hydrogen_bonds_given_to_the_outer_waters": 0, "hydrogen_bonds_taken_from_them": 4, "ωB97M-V_charge_on_them_e": -0.21, "ωB97M-V_chemical_potential_less_that_with_no_outer_waters_kJ_per_mol": 12.7}, {"hydrogen_bonds_given_to_the_outer_waters": 0, "hydrogen_bonds_taken_from_them": 4, "ωB97M-V_charge_on_them_e": -0.19, "ωB97M-V_chemical_potential_less_that_with_no_outer_waters_kJ_per_mol": 14.8}]}, {"species": "[TiO(C₅H₇O₂)₂(H₂O)]", "spin": "singlet", "coordination_number": 6, "shape": "distorted octahedral", "opposite_each_other": ["H₂O and O", "carbonyl O of C₅H₇O₂ and carbonyl O of C₅H₇O₂", "carbonyl O of C₅H₇O₂ and carbonyl O of C₅H₇O₂"], "bonds_to_the_centre": [{"donor": "carbonyl O of C₅H₇O₂", "B3LYP-D4_lengths_Å": [2.005, 2.006, 2.007, 2.008], "ωB97M-V_bond_orders": [0.47, 0.47, 0.47, 0.47]}, {"donor": "O", "B3LYP-D4_lengths_Å": [1.649], "ωB97M-V_bond_orders": [1.91]}, {"donor": "H₂O", "B3LYP-D4_lengths_Å": [2.739], "ωB97M-V_bond_orders": [0.08]}], "ωB97M-V_charges_e": {"Ti": 1.39, "C₅H₇O₂, on average": -0.37, "O": -0.69, "H₂O": 0.05}, "most_positive_proton": {"on": "O", "ωB97M-V_charge_e": 0.414, "B3LYP-D4_bond_length_Å": 0.969}, "ωB97M-V_levels_eV": {"highest filled": -9.026, "lowest empty": 0.088}, "ωB97M-V_dipole_D": 11.2, "ωB97M-V_SMD_solvation_energy_kJ_per_mol": -98.1, "B3LYP-D4_zero_point_energy_kJ_per_mol": 658.5, "symmetry_number": 2, "searched": {"relaxations by the learned potential": 308, "constitutions ranked by DFT": 32, "forms that DFT began to relax": 9}, "other_forms": [{"form": "[TiO(C₅H₇O₂)₂]", "spin": "singlet", "shape": "square pyramidal", "donors": {"carbonyl O of C₅H₇O₂": 4, "O": 1}, "free_energy_above_it_with_no_outer_waters_kJ_per_mol": {"ωB97M-V": -3.0, "PBE0-D3(BJ)": -7.9, "r²SCAN-D4": -2.8, "LC-ωPBE-D3(BJ)": -6.4}}], "B3LYP-D4_harmonic_wavenumbers_cm⁻¹": "34 45 47 64 79 85 90 100 109 145 147 152 166 168 173 185 213 216 225 228 253 259 277 299 315 362 423 428 450 463 471 549 555 570 572 666 673 676 677 814 817 949 964 964 965 966 1025 1025 1026 1027 1036 1037 1043 1050 1207 1209 1306 1311 1345 1348 1357 1358 1362 1366 1418 1418 1419 1420 1433 1435 1435 1436 1559 1559 1572 1587 1592 3036 3036 3036 3036 3110 3111 3111 3111 3162 3162 3163 3163 3231 3232 3772 3849", "B3LYP-D4_atoms_Å": "Ti 0.000 0.000 0.000; C 4.003 1.667 0.261; C 2.902 0.689 0.541; O 1.752 0.974 0.037; C 3.136 -0.460 1.312; C 2.139 -1.396 1.633; C 2.449 -2.586 2.490; O 0.923 -1.292 1.227; H 4.948 1.373 0.734; H 3.701 2.664 0.621; H 4.144 1.746 -0.830; H 4.139 -0.622 1.703; H 1.793 -2.574 3.376; H 3.498 -2.606 2.808; H 2.215 -3.504 1.926; C -1.064 1.324 -4.001; C -1.060 0.413 -2.812; O -0.409 0.828 -1.783; C -1.739 -0.817 -2.843; C -1.800 -1.698 -1.752; C -2.571 -2.980 -1.840; O -1.216 -1.466 -0.629; H -1.475 2.303 -3.705; H -1.648 0.916 -4.835; H -0.025 1.495 -4.326; H -2.269 -1.089 -3.755; H -1.890 -3.824 -1.642; H -3.046 -3.111 -2.820; H -3.341 -2.994 -1.050; O -0.947 0.873 1.030; O 1.577 -1.460 -1.699; H 2.308 -0.889 -1.979; H 1.079 -1.628 -2.514", "forms_compared_with_outer_waters": {"about": "Each is from its own search, and as DFT left it. Their free energies are by ωB97M-V and the learned potential's vibrations, and are unsure by about 10 kJ/mol. ", "forms": [{"form": "[TiO(C₅H₇O₂)₂(H₂O)]", "spin": "singlet", "shape": "octahedral", "donors": {"carbonyl O of C₅H₇O₂": 4, "O": 1, "H₂O": 1}, "free_energy_kJ_per_mol": 0}, {"form": "[TiO(C₅H₇O₂)₂]", "spin": "singlet", "shape": "square pyramidal", "donors": {"carbonyl O of C₅H₇O₂": 4, "O": 1}, "free_energy_kJ_per_mol": 11}]}, "its_clusters_with_outer_waters": [{"hydrogen_bonds_given_to_the_outer_waters": 1, "hydrogen_bonds_taken_from_them": 6, "ωB97M-V_charge_on_them_e": -0.2, "B3LYP-D4_bonds_to_the_centre_Å": {"carbonyl O of C₅H₇O₂": [2.0, 2.004, 2.015, 2.018], "O": [1.65], "H₂O": [2.718]}, "ωB97M-V_chemical_potential_less_that_with_no_outer_waters_kJ_per_mol": -6.4}], "the_first_cluster's_B3LYP-D4_atoms_Å": "Ti 0.000 0.000 0.000; C 3.928 1.847 0.059; C 2.899 0.792 0.317; O 1.754 0.959 -0.253; C 3.202 -0.328 1.110; C 2.335 -1.419 1.295; C 2.774 -2.630 2.055; O 1.144 -1.455 0.805; H 4.837 1.691 0.653; H 3.500 2.838 0.274; H 4.188 1.833 -1.013; H 4.193 -0.383 1.557; H 2.056 -2.828 2.867; H 3.784 -2.516 2.467; H 2.747 -3.502 1.381; C -2.048 1.834 -3.364; C -1.749 0.768 -2.359; O -0.870 1.056 -1.459; C -2.419 -0.464 -2.390; C -2.254 -1.460 -1.417; C -3.060 -2.719 -1.457; O -1.421 -1.344 -0.438; H -2.510 2.691 -2.849; H -2.723 1.476 -4.150; H -1.107 2.194 -3.807; H -3.146 -0.633 -3.181; H -2.379 -3.584 -1.451; H -3.711 -2.760 -2.338; H -3.671 -2.784 -0.543; O -0.588 0.717 1.365; O 0.993 -1.258 -2.195; H 1.951 -1.474 -2.052; H 0.545 -2.118 -2.162; O -1.416 -5.194 0.922; H -1.778 -4.363 1.323; H -2.131 -5.535 0.364; O -3.348 1.034 1.590; H -3.566 1.711 0.908; H -2.374 0.917 1.523; O 0.216 4.748 -2.693; H -0.328 4.738 -3.495; H 0.775 3.931 -2.751; O 3.072 -4.553 -1.244; H 3.540 -4.877 -0.459; H 2.134 -4.418 -0.948; O 0.534 -3.899 -0.583; H 0.660 -3.089 -0.051; H -0.134 -4.426 -0.086; O 0.999 0.416 -4.344; H 0.954 -0.260 -3.623; H 1.706 0.109 -4.930; O 3.610 -1.937 -1.862; H 3.505 -2.889 -1.607; H 3.933 -1.499 -1.059; O -2.077 -2.746 1.921; H -1.724 -2.282 1.134; H -2.991 -2.383 1.987; O -4.519 -1.404 1.884; H -4.143 -0.503 1.706; H -4.973 -1.653 1.065; O -1.159 3.716 -0.514; H -0.947 2.791 -0.748; H -0.770 4.219 -1.267; O 1.792 2.514 -2.702; H 1.515 1.815 -3.340; H 1.748 2.070 -1.832; O -3.819 3.058 -0.268; H -2.898 3.385 -0.423; H -4.107 2.717 -1.128"}], "run_times": ["a search by a learned potential (OrbMol-v2, with a cheap continuum), with single points by B3LYP-D4 in C-PCM water in PySCF (27 atoms): 433 s on 16 vCPUs (AMD EPYC).", "relaxation of the likeliest forms by B3LYP-D4 in C-PCM water, in PySCF, 2 runs (24 to 27 atoms): 173 to 608 s each on 8 vCPUs (AMD EPYC, Intel Xeon).", "a search by a learned potential (OrbMol-v2, with a cheap continuum), with single points and forces by B3LYP-D4 in C-PCM water in PySCF, 3 runs (27 to 42 atoms): 410 to 1,680 s each on 16 vCPUs (AMD EPYC).", "a search by a learned potential (OrbMol-v2, with a cheap continuum), with single points by B3LYP-D4 in C-PCM water in PySCF, 2 runs (3 to 15 atoms): 18 to 187 s each on 8 vCPUs (AMD EPYC).", "relaxation of the likeliest forms by B3LYP-D4 in C-PCM water, in PySCF, 3 runs (3 to 15 atoms): 17 to 230 s each on 4 vCPUs (AMD EPYC).", "vibrations by B3LYP-D4 in C-PCM water, in PySCF, 3 runs (3 to 15 atoms): 5 to 261 s each on 4 vCPUs (AMD EPYC).", "def2-TZVPD single points in PySCF, in four functionals in SMD water, and in ωB97M-V also in C-PCM and a vacuum, 13 runs (3 to 24 atoms): 11 to 1,769 s each on 4 vCPUs (AMD EPYC, Intel Xeon).", "vibrations by B3LYP-D4 in C-PCM water, in PySCF, 4 runs (21 to 30 atoms): 448 to 1,629 s each on 16 vCPUs (AMD EPYC, Intel Xeon).", "a search for forms with more bound waters by a learned potential (OrbMol-v2, with a cheap continuum), with single points by B3LYP-D4 in C-PCM water in PySCF, 2 runs (27 to 36 atoms): 82 to 154 s each on 8 vCPUs (AMD EPYC).", "a search of outer waters by a learned potential (OrbMol-v2, with a cheap continuum), 9 runs (51 to 69 atoms): 573 to 1,918 s each on 32 vCPUs (AMD EPYC, Intel Xeon).", "relaxation with outer waters by B3LYP-D4 in C-PCM water, in PySCF, 8 runs (51 to 60 atoms): 490 to 1,361 s each on 16 vCPUs (AMD EPYC, Intel Xeon).", "a search of outer waters by a learned potential (OrbMol-v2, with a cheap continuum), with a closed-shell stand-in for the centre, 3 runs (60 to 69 atoms): 1,733 to 2,252 s each on 32 vCPUs (AMD EPYC, Intel Xeon).", "vibrations with outer waters by B3LYP-D4 in C-PCM water, in PySCF, 14 runs (51 to 69 atoms): 1,155 to 3,712 s each on 32 vCPUs (AMD EPYC, Intel Xeon).", "def2-TZVPD single points in PySCF, in three functionals in SMD water, 2 runs (60 to 66 atoms): 1,332 to 1,973 s each on 32 vCPUs (AMD EPYC).", "a search by a learned potential (OrbMol-v2, with a cheap continuum), with single points and forces by B3LYP-D4 in C-PCM water in PySCF (15 atoms): 188 s on 8 vCPUs (AMD EPYC).", "def2-TZVPD single points in PySCF, in three functionals in SMD water, 6 runs (51 atoms): 824 to 1,253 s each on 16 vCPUs (AMD EPYC).", "relaxation of the likeliest forms by B3LYP-D4 in C-PCM water, in PySCF (33 atoms): 1,218 s on 16 vCPUs (AMD EPYC).", "def2-TZVPD single points in PySCF, in four functionals in SMD water, and in ωB97M-V also in C-PCM and a vacuum, 4 runs (30 to 33 atoms): 1,261 to 2,084 s each on 8 vCPUs (AMD EPYC, Intel Xeon).", "vibrations by B3LYP-D4 in C-PCM water, in PySCF (33 atoms): 1,217 s on 32 vCPUs (AMD EPYC).", "relaxation with outer waters by B3LYP-D4 in C-PCM water, in PySCF, 4 runs (66 to 69 atoms): 994 to 2,287 s each on 32 vCPUs (AMD EPYC, Intel Xeon).", "def2-TZVPD single points in PySCF, in three functionals in SMD water (69 atoms): 1,874 s on 60 vCPUs (Intel Xeon)."]}